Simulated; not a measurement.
{"formula": "CaZn(SO4)2", "space_group": "C2/m", "property": "Seebeck coefficient against doping and temperature", "of": {"carriers": "holes"}, "method": {"name": "Boltzmann equation at a constant relaxation time, on r²SCAN's bands with spin–orbit coupling", "program": "The DFT code and BoltzTraP2 26.3.1", "known_error": "In our only tests with gaps over 1 eV in r²SCAN, on three oxides and TiCoSb, whose gaps reach 2.2 eV, it fell short of all 14 measured coefficients, typically by a third."}, "notes": ["BoltzTraP2 interpolated the bands from 293 k-points that symmetry leaves distinct, and misses further points near the edges by about 2 meV.", "Each mass is that of one parabolic band with as many holes and the same conductivity or Seebeck coefficient.", "The values without an axis are for grains of all orientations side by side. In so low a symmetry the axes are the conductivity's principal ones, which are found anew at each doping and temperature.", "While one sign of carrier conducts, the coefficient depends on how the relaxation time changes with energy, and not on its length. The second set of values has scattering in proportion to the density of states, which in doped crystals missed measurements by more, nearly always falling short, and sometimes had the wrong sign.", "Doping only moves the Fermi level in the static crystal's bands, which is crude at 10²¹ per cm³. Phonon drag and polarons are left out, and whether the crystal can be so doped or so heated isn't calculated.", "The remaining notes are on the crystal's structure and ground state.", "The gap in r²SCAN is typically 20 to 30% too narrow, by our tests."], "caution": "Some of these results are doubtful; see the notes after them.", "values": {"net_doping_per_cm3": [1e+18, 1e+19, 1e+20, 1e+21], "seebeck_coefficient_microvolt_per_K": {"300 K": [653, 455, 263, 119], "600 K": [783, 584, 388, 210], "900 K": [844, 646, 448, 257]}, "seebeck_coefficient_with_scattering_by_density_of_states_microvolt_per_K": {"300 K": [588, 390, 196, 33], "600 K": [690, 491, 295, 116], "900 K": [760, 562, 365, 178]}, "seebeck_coefficient_by_axis_microvolt_per_K": {"best conducting": {"300 K": [647, 449, 256, 102], "600 K": [773, 575, 379, 203], "900 K": [844, 646, 448, 259]}, "second": {"300 K": [652, 454, 264, 137], "600 K": [795, 597, 401, 222], "900 K": [848, 649, 452, 257]}, "third": {"300 K": [696, 498, 302, 137], "600 K": [784, 586, 388, 198], "900 K": [830, 632, 434, 240]}}, "conductivity_over_relaxation_time_1e18_per_ohm_m_s": {"300 K": [0.01, 0.1, 0.98, 7.6], "600 K": [0.0071, 0.071, 0.7, 6.3], "900 K": [0.0056, 0.056, 0.55, 5.2]}, "conductivity_over_relaxation_time_by_axis_1e18_per_ohm_m_s": {"best conducting": {"300 K": [0.017, 0.17, 1.6, 12], "600 K": [0.011, 0.11, 1.1, 9.2], "900 K": [0.0083, 0.083, 0.82, 7.7]}, "second": {"300 K": [0.011, 0.11, 1.1, 8.7], "600 K": [0.0083, 0.083, 0.83, 7.8], "900 K": [0.0068, 0.068, 0.68, 6.5]}, "third": {"300 K": [0.0025, 0.026, 0.26, 2.4], "600 K": [0.0022, 0.022, 0.22, 2.0], "900 K": [0.0017, 0.017, 0.17, 1.5]}}, "fermi_level_below_the_valence_band_top_eV": {"300 K": [-0.14, -0.08, -0.01, 0.08], "600 K": [-0.34, -0.22, -0.1, 0.03], "900 K": [-0.58, -0.4, -0.22, -0.03]}, "conductivity_mass_in_electron_masses": {"300 K": [2.8, 2.8, 2.9, 3.7], "600 K": [4.0, 4.0, 4.0, 4.5], "900 K": [5.0, 5.0, 5.1, 5.4]}, "seebeck_mass_in_electron_masses": {"300 K": [3.4, 3.5, 3.5, 4.5], "600 K": [4.7, 4.7, 4.8, 5.2], "900 K": [5.0, 5.0, 5.1, 5.1]}, "highest_power_factor_over_relaxation_time_1e10_W_per_m_K2_s": {"300 K": 11, "600 K": 28, "900 K": 34}, "doping_at_that_power_factor_per_cm3": {"300 K": 1e+21, "600 K": 1e+21, "900 K": 1e+21}, "seebeck_coefficient_at_that_power_factor_microvolt_per_K": {"300 K": 119, "600 K": 210, "900 K": 257}, "gap_of_these_bands_eV": 5.78}, "structure": {"cell": {"a": 7.987, "b": 5.249, "c": 7.062, "beta": 92.79}, "sites": [["Ca", "2a", 0, 0, 0], ["Zn", "2c", 0, 0, 0.5], ["S", "4i", 0.3626, 0, 0.7288], ["O", "4i", 0.2468, 0, 0.5628], ["O", "4i", 0.2806, 0, 0.9106], ["O", "8j", 0.0287, 0.2682, 0.276]], "relaxed_in": "r²SCAN", "starting_structure": "a calculated one, made by putting other elements into a structure from the Materials Project or the Crystallography Open Database and relaxing it with the learned potential PET-OMat"}, "ground_state": {"method": "r²SCAN", "program": "dft", "energy_above_hull_meV_per_atom": 16, "magnetic_order": "none"}, "notes_on_the_results": {"notes": ["The bands have a gap of 5.78 eV, against a gap of 5.78 eV without spin–orbit coupling.", "Within 0.3 eV of their top, the valence bands have maxima at the zone-boundary point k = (1, 0, 0) (one valley), at the zone-boundary point k = (0, 0, 0.5) (one valley, 0.12 eV lower), at the zone-boundary point k = (1, 0, −0.5) (one valley, 0.16 eV lower), at the zone-boundary point k = (0, 0, 0.5) (one valley, 0.19 eV lower) and further off at other points. Here k is in the reciprocal axes of the conventional cell. Valleys with a barrier of under 15 meV between them count as one.", "The highest power factor is sought among the dopings of 10¹⁷ to 10²¹ per cm³ that give the coefficient the carriers' own sign, and leave the Fermi level within 0.5 eV of the gap. At 300, 600 and 900 K it is still rising at one of those limits."]}, "run_times": {"this_property": ["r²SCAN+SOC single point with band energies, 3 runs (12 atoms, 60 k-points): from 18 s (bands at 209 k-points) to 25 s (bands at 82 k-points) on 16 vCPUs, summing to 61 s.", "BoltzTraP2, band interpolation and Boltzmann transport (12 atoms, 7 bands, 293 irreducible k-points): 5 s on 4 vCPUs (AMD EPYC).", "BoltzTraP2, band interpolation and search for valleys (12 atoms, 7 bands, 293 irreducible k-points): 3 s on 4 vCPUs (AMD EPYC).", "Together these used 17 vCPU-minutes."]}}